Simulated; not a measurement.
{"formula": "Ni3PdGe4", "space_group": "Pm", "property": "plasma frequency and Fermi velocity", "method": {"name": "r²SCAN", "program": "The DFT code and BoltzTraP2 26.3.1", "known_error": "In our tests on 28 metals, its plasma frequencies missed the measured ones by 13% in the median and were mostly too high, most of all in the magnets Fe and FeSn, at 1.7 and 2.6 times the measured."}, "notes": ["BoltzTraP2 interpolated the bands from 496 irreducible k-points. The sums over the Fermi surface are at 300 K, without spin–orbit coupling. The plasma frequency is Drude's, unscreened. All electrons are taken to have one mean free path λ, which isn't calculated. Correlations that make electrons heavier are left out."], "structure": {"cell": {"a": 5.446, "b": 3.47, "c": 5.939, "beta": 90.22}, "sites": [["Ni", "1a", 0, 0, 0], ["Ni", "1a", 0.4914, 0, 0.891], ["Ni", "1b", 0.5034, 0.5, 0.5093], ["Pd", "1b", 0.0045, 0.5, 0.387], ["Ge", "1a", 0.3277, 0, 0.2737], ["Ge", "1a", 0.7987, 0, 0.6264], ["Ge", "1b", 0.1964, 0.5, 0.7894], ["Ge", "1b", 0.6869, 0.5, 0.0997]], "relaxed_in": "r²SCAN", "starting_structure": "a calculated one from the Open Quantum Materials Database"}, "values": {"plasma_frequency_eV": 4.88, "rms_fermi_velocity_1e5_m_per_s": 6.63, "resistivity_times_mean_free_path_1e-16_ohm_m2": 14.4, "lowest_plasma_frequency_eV": 4.32, "highest_plasma_frequency_eV": 5.22, "resistivity_times_mean_free_path_along_best_axis_1e-16_ohm_m2": 12.5, "resistivity_times_mean_free_path_along_worst_axis_1e-16_ohm_m2": 18.8}, "ground_state": {"method": "r²SCAN", "program": "dft", "energy_above_hull_meV_per_atom": 19, "magnetic_order": "none"}, "notes_on_the_results": {"notes": ["The plasma frequency is 5.22 eV along b, 5.04 along a and 4.32 along c, with a root mean square of 4.88. On their own k-mesh, these sums have 0.29 states per eV and atom at the Fermi level.", "The resistivity times λ is 12.5 × 10⁻¹⁶ Ω m² along a, 13.4 along b and 18.8 along c, with a harmonic mean of 14.4."]}, "run_times": {"this_property": ["r²SCAN single point with band energies, 3 runs (8 atoms, 400 k-points): from 17 s (bands at 496 k-points) to 22 s (bands at 320 k-points) on 16 vCPUs (AMD EPYC), summing to 58 s.", "BoltzTraP2, band interpolation and Boltzmann transport, 2 runs (8 atoms): 7 s (5 bands, 496 irreducible k-points) and 8 s (4 bands, 189 irreducible k-points) on 4 vCPUs (AMD EPYC).", "Together these used 16 vCPU-minutes."]}}